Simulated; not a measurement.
{"step": "Al(N(CH3)2)* → Al* + N(CH3)2*", "covered_by": "O*, 6 in the cell, or 6.4 a nm²", "face": "NiAl(110)", "about": "Part of a network of reactions for the thermal atomic layer deposition of NiAl on itself. The slab was cut from the crystal at rev-vdW-DF2's lattice (a = 2.881 Å), and is 6.2 Å thick, with its lowest 50% of atoms held and Al and Ni outermost. In rev-vdW-DF2 it had the lowest surface energy of 8 endings of 5 low-index faces that aren't polar, each in its smallest cell, at chemical potentials midway between those of the film's equilibria with its two neighbouring solids. In rev-vdW-DF2's tests of this slab with Cl, CO and an adatom, a finer k-mesh than the energies' moved an energy of adsorption by up to 0.02 eV (1.2%), a wider cell (where the site was the same) by 0.01 eV (1.1%), and more held layers by 0.04 eV (2.9%), where the percentages are of those energies' mean size.", "method": "Plane-wave PAW DFT in our DFT code. rev-vdW-DF2 made the structures and vibrations, from starts that learned potentials proposed, and r²SCAN+rVV10, optB88-vdW and RPBE are single points on those structures. optB88-vdW is close kin to rev-vdW-DF2, so their agreement shows little. RPBE has no dispersion, so it binds large fragments too weakly, to the slab and to each other. A star marks what is adsorbed. Energies are electronic, with no zero-point energy unless they say so. PET-MAD ran with D3 dispersion. The slab is Al32Ni32, with its lowest 32 atoms held, in a cell of 0.94 nm² by 25 Å, with a dipole correction. Its k-mesh is 2×2 shifted for structures and 3×3 for energies, which are extrapolated from a Gaussian smearing of 0.2 eV. Each energy had a search for lower electronic states. rev-vdW-DF2's also tested for a magnet, and the other methods have spin only where it found one. In a bond or a structure the slab's atoms are marked (s) and the layer's (l), and z is from the slab's highest atom under the layer alone. Atoms count as bonded within 1.22 times the sum of their covalent radii plus 0.1 Å, and hollows of different stacking aren't told apart. Wavenumbers are with the slab held still, so by the reduced mass the stretch of a bond to one of its atoms is too low, by up to about half where that atom is much the lighter. The layer is held still too, so the stretch of a heavy atom's bond to one of its light atoms can be several times too low. The layer's copies are spectators, and whatever the equation names is added to them. Every structure has that same count, which stay whole on the slab but are arranged anew, and its energy is taken against the layer alone, as its own search arranged it, which needn't be the lowest way. What is added can squeeze the spectators into the rest of a small cell, which can cost more than on a wide face at this coverage. Only a metal atom that is added, bare or in a complex, may bond to spectators, and not if one of its ligands is their like. Any other bond to one counts as another species, and so as another step. Whether such a layer would form, or last at a process's temperature, isn't tested here. Each reactant and product is at its lowest found, in a cell of its own with the whole layer.", "the_layer_alone_in_rev-vdW-DF2": {"copies_by_their_bonds": {"O to 2 Al and 1 Ni": 6}}, "search": "The learned potential PET-MAD began 18 scans and 40 guesses with the bonds half made, tried tops in 96 further arrangements of the spectators, and refined the lowest. DFT tried 3 of its lowest paths, and a lower one may exist. Moves between sites, of the spectators too, are taken to be faster than the step.", "known_errors": ["Against 15 barriers of small molecules on Ru, Rh, Ir and NiAl, derived from measurements (three are those of functionals that match molecular beams, one of them RPBE), the mean absolute error was 0.41 eV (46% of the mean size) in rev-vdW-DF2, 0.50 (55%) in r²SCAN+rVV10, 0.35 (39%) in optB88-vdW and 0.16 (18%) in RPBE. On average rev-vdW-DF2 put the 7 from the gas 0.56 eV (77%) too low, the 5 splittings on the surface 0.29 eV (31%) too low and the 3 recombinations 0.28 eV (22%) too high. In rev-vdW-DF2, 29 differences between them of over 0.2 eV (0.87 on average) were 58% off, and 86% had the right sign. So rev-vdW-DF2 missed our pass mark (0.2 eV and 25%, with differences under 50% off and 85% right in sign). RPBE met it. Trends between faces are barely tested. No measured case had a halogen, a precursor or a large ligand, or was on Mo or a silicide.", "In all 26 whole reactions that were checked against tabulated enthalpies (of metal halides, carbonyls and RuO₄), all four methods put the way from the gaseous precursor to the film too far uphill, by a mean 1.6 to 1.9 eV a molecule (47% to 57% of the mean size). Their spread doesn't show this error, and how it's shared among the steps is unknown.", "That check is of clean faces. Among spectators only two values were checked, water's binding among O on Ru and CO's barrier to burning among O on Rh (with 0.44 of a layer, against the measured 0.5), and the mean absolute error was 0.18 eV (20% of the mean size) in rev-vdW-DF2, 0.33 (37%) in r²SCAN+rVV10, 0.18 (21%) in optB88-vdW and 0.27 (30%) in RPBE. These are too few for a pass.", "A lower arrangement may exist. A fragment that is no step's reactant has seldom had such a start.", "Of 161 random states and tops on covered faces, a search twice as long from another seed found one lower by over 0.1 eV for 29 (18%), by 1.12 eV at most, and only a higher one for 25. It found one for 1 of the 2 that had none.", "In 14 random cases with no spin in the narrower cells, VASP's r²SCAN+rVV10 gave the saddles' heights over their two ends within 0.008 eV of this program's on average (1.0% of their mean size), and 0.04 eV at worst."], "outcome": "The top is a saddle that was converged on DFT's forces, with a negative curvature along its mode. DFT relaxations from its two sides gave the structures before and after it. Those could stop at 0.05 eV/Å, so either may be a shelf and no true minimum.", "top_above_the_reactants_eV": {"covered": {"rev-vdW-DF2": 1.47, "r²SCAN+rVV10": 1.83, "optB88-vdW": 1.36, "RPBE": 1.71, "range": "0.47 eV, 30% of their mean size (0.47 eV without RPBE)"}, "clean": {"rev-vdW-DF2": 1.24, "r²SCAN+rVV10": 1.51, "optB88-vdW": 1.19, "RPBE": 1.66}}, "top_above_the_products_eV": {"covered": {"rev-vdW-DF2": 0.73, "r²SCAN+rVV10": 0.85, "optB88-vdW": 0.67, "RPBE": 0.46, "range": "0.39 eV, 58% of their mean size (0.18 eV without RPBE)"}, "clean": {"rev-vdW-DF2": 0.24, "r²SCAN+rVV10": 0.27, "optB88-vdW": 0.23, "RPBE": 0.13}}, "reaction_energy_eV": {"covered": {"rev-vdW-DF2": 0.74, "r²SCAN+rVV10": 0.98, "optB88-vdW": 0.69, "RPBE": 1.25, "range": "0.56 eV, 61% of their mean size (0.29 eV without RPBE)", "signs": "agree"}, "clean": {"rev-vdW-DF2": 1.0, "r²SCAN+rVV10": 1.23, "optB88-vdW": 0.96, "RPBE": 1.53}}, "rise_of_the_top_from_the_clean_face_eV": {"rev-vdW-DF2": -0.5, "r²SCAN+rVV10": -0.37, "optB88-vdW": -0.57, "RPBE": -0.55, "range": "0.20 eV, 40% of their mean size (0.20 eV without RPBE)", "signs": "agree"}, "rates": {"about": "By transition-state theory, at kT/h over the highest in free energy of the top and the two sides, with no tunnelling, diffusion or count of equivalent paths. Where two fragments meet, a constant is per site, and is to be multiplied by both coverages. The adsorbate's atoms vibrate harmonically on a rigid slab, with imaginary modes and those under 50 cm⁻¹ raised to that, which understates the entropy of what is loosely bound. They leave out the layer's own vibrations and the entropy of its arrangements.", "°C": [200, 300, 400], "forward": {"rev-vdW-DF2_zero_point_change_to_the_top_eV": -0.03, "rev-vdW-DF2_prefactor_over_the_top_at_300_°C_per_s": "7.4e+11", "log10_rate_constant_per_s": {"rev-vdW-DF2": [-3.5, -0.8, 1.1], "r²SCAN+rVV10": [-7.4, -4.0, -1.6], "optB88-vdW": [-2.4, 0.1, 1.9], "RPBE": [-6.0, -2.9, -0.7], "range": [5.0, 4.1, 3.5], "range_without_RPBE": [5.0, 4.1, 3.5]}}, "backward": {"rev-vdW-DF2_zero_point_change_to_the_top_eV": -0.02, "rev-vdW-DF2_prefactor_over_the_top_at_300_°C_per_s": "9.4e+12", "log10_rate_constant_per_s": {"rev-vdW-DF2": [5.4, 6.7, 7.7], "r²SCAN+rVV10": [4.1, 5.6, 6.8], "optB88-vdW": [6.0, 7.3, 8.1], "RPBE": [8.3, 9.1, 9.7], "range": [4.2, 3.5, 2.9], "range_without_RPBE": [1.9, 1.7, 1.3]}}}, "in_rev-vdW-DF2": {"apart": {"Al(N(CH3)2)*": "Al to 2 Al and 2 Ni; Al to a spectator's O (×2)", "Al*": "Al to 2 Al and 2 Ni; Al to a spectator's O (×2)", "N(CH3)2*": "N to 2 Al"}, "along_the_path": {"before": {"eV_against_the_top_on_the_structures_mesh": -1.11, "parting_Al1–N6_Å": 1.85, "bonded": "Al to 2 Al and 2 Ni; N to 1 Al; Al to a spectator's O (×2)"}, "top": {"eV_against_the_top_on_the_structures_mesh": 0.0, "parting_Al1–N6_Å": 3.04, "bonded": "Al to 2 Al and 2 Ni; N to 1 Al; Al to a spectator's O (×2)"}, "after": {"eV_against_the_top_on_the_structures_mesh": -0.48, "parting_Al1–N6_Å": 3.9, "bonded": "Al to 2 Al and 2 Ni; N to 1 Al and 1 Ni; Al to a spectator's O (×2)"}}, "at_the_top": {"bonds_to_the_slab_Å": {"Al1–Ni(s)": [2.54, 2.64], "Al1–Al(s)": [2.67, 2.77], "N6–Al(s)": [1.86]}, "own_bonds_Å": {"C2–N6": 1.46, "N6–C7": 1.45}, "bader_charge_e": 0.72, "bader_charges_e": {"Al1": 1.35, "C2": 0.33, "N6": -1.31, "C7": 0.34}, "work_function_eV": {"the_layer_alone": 5.46, "with_it": 4.39}, "wavenumbers_cm-1": "65i 68 95 128 173 227 246 267 289 316 370 495 931 1037 1061 1102 1146 1222 1383 1403 1411 1432 1436 1453 2859 2867 2903 2910 2937 3020", "to_the_nearest_spectators_Å": ["Al1–O(l) 1.85", "Al1–O(l) 1.85", "Al1–O(l) 3.49"], "structure_Å": "Al1 0.00 0.00 1.55; C2 -2.85 2.07 3.47; H3 -2.44 1.74 4.44; H4 -3.57 1.33 3.11; H5 -3.40 3.02 3.66; N6 -1.78 2.26 2.50; C7 -0.79 3.20 2.97; H8 0.07 3.26 2.27; H9 -1.20 4.23 3.08; H10 -0.39 2.90 3.96; Al(s) -1.99 1.74 0.73; Al(s) 1.52 -1.07 -0.36; Ni(s) -1.12 -0.94 -0.64; Ni(s) 0.20 1.43 -0.54; O(l) 1.65 0.44 0.84; O(l) 0.21 -1.71 0.89; O(l) -3.36 0.59 0.78"}}, "notes_on_the_results": {"doubts": ["The top, with the layer, moves an atom of the slab by about 1.25 Å, so it doesn't simply lie on the face as that was cut."]}, "run_times": ["a search for a fragment's layers with the learned potential PET-MAD (80 atoms): 1,300 s on 16 vCPUs (AMD EPYC).", "anneals by molecular dynamics, and relaxations with a learned potential, and not DFT (70 atoms): 71 s on one shared H100.", "relaxations with a learned potential, and not DFT (70 atoms): 1 s on one shared H100.", "rev-vdW-DF2 relaxation of a slab in our DFT code, 5 runs (70 atoms): 24 to 70 s each on 16 vCPUs (AMD EPYC).", "rev-vdW-DF2 single point on a slab in our DFT code, with a search for lower electronic states, 4 runs (70 to 80 atoms): 46 to 395 s each on 16 vCPUs (AMD EPYC, Intel Xeon).", "a search for a fragment's poses with the learned potential PET-MAD (74 atoms): 457 s on 16 vCPUs (AMD EPYC).", "a search for a step's saddles with the learned potential PET-MAD, 2 runs (74 to 80 atoms): 931 to 1,467 s each on 16 vCPUs (AMD EPYC).", "a search for a fragment's poses among spectators with the learned potential PET-MAD (80 atoms): 440 s on 16 vCPUs (AMD EPYC).", "rev-vdW-DF2 search for a saddle and its ends in our DFT code, with the learned potential PET-MAD choosing the steps (80 atoms): 779 s on 16 vCPUs (AMD EPYC).", "r²SCAN+rVV10 single point on a slab in our DFT code, with a search for lower electronic states, 2 runs (70 to 80 atoms): 155 to 179 s each on 16 vCPUs (Intel Xeon).", "optB88-vdW single point on a slab in our DFT code, with a search for lower electronic states, 2 runs (70 to 80 atoms): 49 to 64 s each on 16 vCPUs (AMD EPYC, Intel Xeon).", "RPBE single point on a slab in our DFT code, with a search for lower electronic states, 2 runs (70 to 80 atoms): 30 to 73 s each on 16 vCPUs (AMD EPYC, Intel Xeon).", "rev-vdW-DF2 force constants of an adsorbate by finite differences in our DFT code, 2 runs (80 atoms): 405 to 412 s each on 16 vCPUs (AMD EPYC)."]}